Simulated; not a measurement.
{"formula": "AcGa(PO4)2", "space_group": "P-3", "property": "orbital make-up of the electronic states", "method": {"name": "r²SCAN, with Löwdin's projections of the states", "program": "our DFT code", "known_error": "In our tests on 61 crystals, our DFT code and VASP agreed within 0.05 eV on a centre and 1 point on a share nine times in ten, but another choice of orbitals often changes a share by 10 to 60% of itself, and typically moves a centre by 0.1 eV, or by 0.3 for an early metal's d and 0.7 for a metal's p."}, "notes": ["Our DFT code projects the states on free atoms' orbitals, made orthogonal by Löwdin's method, and our own script averages over energy, so counts and shares are approximate.", "A shell's centre is the mean energy of the middle 80% of its filled states, over all its element's atoms, and its marks are the means around their 10% and 90% points. Its count includes its share of the bonds, so a formally empty shell has one too.", "What a shell has below the lowest energy that is counted, as in the 2s bands of N, O and F, is left out, so its count can be short.", "Energies are from the valence-band top, and states are counted down to −12 eV, or −17 for Ga 4s. A shell may have gaps between its marks, so its centre is a mean and needn't be a level. Weight in a distant band can pull a mark far out, and the centre too.", "The shares of the highest filled and the lowest empty state are means over any states that are degenerate with them. Those within 0.3 eV can differ, since a flatter band nearby can outweigh that state.", "The d shell of Ac is wide enough to take in part of the neighbours' states, so its weight in the filled states can be too high.", "The f shell of Ac is empty in the free atom, so its count is mixed in from other states, and its weight in the filled states depends much on the projection.", "The values leave out spin–orbit coupling.", "The remaining notes are on the crystal's structure and ground state.", "The gap in r²SCAN is typically 20 to 30% too narrow, by our tests."], "caution": "Some of these results are doubtful; see the notes after them.", "structure": {"cell": {"a": 4.89, "c": 7.104}, "sites": [["Ga", "1a", 0, 0, 0], ["Ac", "1b", 0, 0, 0.5], ["P", "2d", "1/3", "2/3", 0.2351], ["O", "2d", "1/3", "2/3", 0.4524], ["O", "6g", 0.0718, 0.3382, 0.1736]], "relaxed_in": "r²SCAN", "starting_structure": "a calculated one from the Alexandria database"}, "values": {"filled_shells": {"Ga 4s": {"electrons_per_atom": 0.5, "centre_eV": -7.46, "lower_mark_eV": -9.1, "upper_mark_eV": -2.7}, "Ga 4p": {"electrons_per_atom": 0.8, "centre_eV": -5.34, "lower_mark_eV": -7.7, "upper_mark_eV": -2.1}, "Ac 6d": {"electrons_per_atom": 1.0, "centre_eV": -2.77, "lower_mark_eV": -5.5, "upper_mark_eV": -0.7}, "Ac 5f": {"electrons_per_atom": 0.4, "centre_eV": -2.33, "lower_mark_eV": -5.9, "upper_mark_eV": -0.4}, "P 3p": {"electrons_per_atom": 1.0, "centre_eV": -4.82, "lower_mark_eV": -6.5, "upper_mark_eV": -2.7}, "O 2p": {"electrons_per_atom": 4.9, "centre_eV": -2.5, "lower_mark_eV": -6.2, "upper_mark_eV": -0.5}}, "shares_within_0.3_eV_of_the_valence_band_top_percent": {"O 2p": 96, "Ac 6d": 1, "Ac 5f": 1, "the rest": 2}, "shares_within_0.3_eV_of_the_conduction_band_bottom_percent": {"Ga 4s": 28, "O 2p": 6, "Ac 6d": 2, "Ga 4p": 1, "the rest": 64}, "shares_of_the_highest_filled_state_percent": {"O 2p": 97, "Ac 5f": 2, "the rest": 2}, "shares_of_the_lowest_empty_state_percent": {"Ga 4s": 26, "O 2p": 4, "Ac 6d": 2, "the rest": 68}}, "ground_state": {"method": "r²SCAN", "program": "our DFT code", "energy_above_hull_meV_per_atom": 17, "magnetic_order": "none"}, "notes_on_the_results": {"notes": ["The rest of the states lies in shells that aren't named, such as most elements' outer s, or in no orbital, as between the atoms. At the conduction-band bottom it is so large that the named shells are a poor description. Most metals' empty p shells aren't projected on, so their neighbours' counts and shares take in part of that weight."]}, "run_times": {"this_property": ["Our DFT code, r²SCAN single point with density of states (12 atoms, 144 k-points, 1,352-point k-mesh for the density of states): 14 s on 16 vCPUs (Intel Xeon)."]}}